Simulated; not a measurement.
{"material": "Im-3m Mo(110) on P4/mmm MnAl(201)", "family": "joints between two conductors", "design": {"substrate": "MnAl", "film": "Mo", "fit": 1}, "method": "One abrupt interface between two stoichiometric slabs in vacuum, at 0 K, with the film strained to the substrate. Indices are on the axes of each space group's standard setting. Each crystal was relaxed beforehand in r²SCAN+rVV10 in VASP. The learned potential PET-MAD ranked its faces and endings, and with D3 chose the arrangement, and but for magnetic metals and some other magnets set the film's thinning and inner displacements and each slab's far face, which DFT holds as they are. r²SCAN+rVV10 in our DFT code (PAW, 480 eV, dipole correction) relaxed up to 6 Å on each side of the interface, and the same atoms of each slab alone, for up to three pairs of endings. The values are those of the pair with the highest work of separation less the cost of its two cuts, which is the potential's less what the bare slabs gain in DFT.", "check_against_measurements": {"summary": "The works were compared with published values for 30 pairs. The 6 pairs of solid elements, whose values rest on estimated surface energies, were 0.27 J/m² off (root mean square), but the 24 of a metal on a carbide, nitride or boride, mostly measured as liquid drops and then raised by 28% (the median by which the solid metals' calculated surface energies exceed their liquids' measured surface tensions), were 1.3 J/m² too high on average, and their differences hardly beat predicting none (1.15 against 1.26 J/m²). The work functions of 41 faces, nearly all of elements, were 0.31 eV off, and 0.11 eV too low on average. Works between other compounds, and the distance, are unchecked. About a fifth of the library was added after this comparison: most of its magnets, ordered alloys and semimetals, every crystal of over 24 atoms, and those with Pr, Nd or a noble gas.", "properties": {"work of separation": {"bar": "missed, with an error in a change of 1.18 J/m², against a bar of 0.45 and 1.44 for predicting no change", "least_change_taken_as_resolved": "1.45 J/m²"}, "contact potential": {"bar": "missed, with an error in a change of 0.41 eV, against a bar of 0.30 and 0.82 for predicting no change", "least_change_taken_as_resolved": "0.45 eV"}}}, "warnings": ["r²SCAN often makes a magnetic metal's moments too large, as it may MnAl's.", "Nothing tests how far the two crystals would react in time, or whether this interface could be grown. Other faces, endings or oxygen contents can give very different values."], "substrate": {"formula": "MnAl", "space_group": "P4/mmm", "lattice_lengths_A": [2.79, 2.79, 3.52], "face": "(201)", "cells_in_the_ending": 1, "outer_planes_before_relaxing": "Mn, Al at 0.6 Å, Mn at 1.3 Å, Al at 1.9 Å", "on_the_relaxed_bare_face": "each element's outermost atom lies at a depth of 0.0 Å for Mn and 0.6 Å for Al", "bare_work_function_eV": 4.24}, "film": {"formula": "Mo", "space_group": "Im-3m", "lattice_lengths_A": [3.149, 3.149, 3.149], "face": "(110)", "cells_in_the_ending": 1, "outer_planes_before_relaxing": "Mo, Mo at 2.2 Å", "note": "The lattice lengths are the unstrained crystal's, and the bare levels the strained film's.", "bare_work_function_eV": 4.65}, "fit": "3 cells of Mo(110) on 1 of MnAl(201), with [1-1-1] along [010], in 21.1 Å² and 36 atoms; the film is strained by +2.3% and −1.8% in the plane and −0.2% along its normal", "values": {"work_of_separation_J_per_m2": 4.27, "shortest_distance_across_A": 2.43, "contact_potential_eV": 0.4}, "standard_errors": {}, "definitions": {"work_of_separation_J_per_m2": "The energy to part the interface into two relaxed slabs, with the film still strained.", "shortest_distance_across_A": "The shortest distance between an atom of the substrate and one of the film.", "contact_potential_eV": "The film's work function less the substrate's, on the bare faces that join."}, "search": ["the learned potential PET-MAD, with D3's dispersion, relaxed 32 placings of 2 pairs of endings, and has a work of separation of 5.43 J/m² for this one", "MnAl ends, before relaxing and in one cell of its face, in Mn, Al at 0.6 Å, Mn at 1.3 Å, Al at 1.9 Å", "MnAl's (201) is (221) on the fcc-like axes that are often used for it", "the potential has no spin, and was given Cr in place of Mn", "in the search, magnetic MnAl kept its bulk's structure throughout"], "other_endings": ["in the same DFT with MnAl ending in Al, Mn at 0.6 Å, Al at 1.3 Å, Mn at 1.9 Å, which ranks 0.15 J/m² behind: contact potential +0.25 eV and work of separation 4.13 J/m², with a bare work function of 4.40 eV for MnAl and Mo–Al nearest across (its joined cell's furthest atom, of Al, moved 0.59 Å)"], "bonding": "shortest distance across 2.43 Å (Mo–Mn, the film's atom first); contacts within 1.17 times their covalent radii and 0.7 Å of both atoms' shortest: Mo–Mn 33.1 per nm² at 2.43–3.08 Å, Mo–Al 14.2 per nm² at 2.72–3.12 Å", "magnetism": ["bulk MnAl is antiferromagnetic, with 3.1 µB on Mn, which came lowest from 6 collinear starts in VASP's r²SCAN before it was relaxed, by 30 meV for each magnetic atom; longer and non-collinear orders weren't tried, and the real crystal's may differ", "in our DFT code's spheres, which differ from VASP's, its magnetic atoms nearest the interface have 2.8 to 3.6 µB on Mn, against 3.8 to 3.9 µB on Mn at the bare face; inside the slab they have 3.2 µB on Mn", "MnAl's cells are counted as magnetic ones, and its slab's moments needn't cancel", "with spins started as in the bulk, the joined cell has 3.0 µB, and its parts 4.1"], "moments_of_the_structures_atoms_bohr_magnetons": [-0.02, 3.64, -0.03, -3.24, -0.01, 3.15, 0.0, -3.16, -0.01, 3.24, -0.01, -2.98, -0.0, 3.24, -0.0, -3.6, -0.03, 2.84, -0.0, -0.0, -0.0, 0.02, 0.01, -0.11, 0.0, 0.0, -0.02, -0.02, 0.05, 0.06, -0.01, -0.0, 0.01, -0.0, -0.04, -0.09], "structure": {"cell_A": [[2.79, 0.0, 0.0], [0.0, 7.573, 0.0], [0.0, 0.0, 38.4]], "symbols": "Al Mn Al Mn Al Mn Al Mn Al Mn Al Mn Al Mn Al Mn Al Mn Mo Mo Mo Mo Mo Mo Mo Mo Mo Mo Mo Mo Mo Mo Mo Mo Mo Mo", "substrate_atoms": 18, "positions_from_the_learned_potential_A": [[1.4, 1.31, 7.42], [0.0, 3.46, 8.07], [1.4, 5.61, 8.71], [0.0, 0.19, 9.36], [1.4, 2.34, 10.01], [0.0, 4.49, 10.66], [1.4, 6.64, 11.31], [0.0, 1.22, 11.96], [1.4, 3.37, 12.61], [0.0, 5.52, 13.25], [1.4, 0.09, 13.9], [0.0, 2.24, 14.55], [1.4, 4.39, 15.2], [0.0, 6.55, 15.85], [1.4, 1.12, 16.5], [0.0, 3.27, 17.15], [1.4, 5.42, 17.79], [0.0, 0.0, 18.44], [1.77, 5.41, 30.98], [0.84, 6.67, 28.87], [1.76, 5.41, 26.65], [0.84, 6.67, 24.46], [1.77, 5.36, 22.27], [0.89, 6.62, 20.23], [0.84, 2.88, 30.98], [2.7, 4.14, 28.87], [0.83, 2.88, 26.65], [2.69, 4.13, 24.44], [0.83, 2.89, 22.13], [2.68, 4.12, 19.85], [2.7, 0.36, 30.98], [1.77, 1.62, 28.87], [2.69, 0.36, 26.65], [1.77, 1.63, 24.44], [2.7, 0.41, 22.27], [1.77, 1.64, 19.91]], "relaxed_positions_A": [[1.4, 1.31, 7.42], [0.0, 3.46, 8.07], [1.4, 5.61, 8.71], [0.0, 0.19, 9.36], [1.4, 2.34, 10.01], [0.0, 4.49, 10.66], [1.4, 6.64, 11.31], [0.0, 1.22, 11.96], [1.4, 3.37, 12.61], [0.0, 5.44, 13.37], [1.39, 0.09, 13.89], [-0.01, 2.27, 14.48], [1.4, 4.27, 15.46], [0.0, 6.56, 15.87], [1.35, 1.26, 16.35], [0.14, 3.1, 17.8], [1.37, 5.52, 17.97], [-0.22, 0.27, 18.24], [1.46, 5.49, 31.12], [0.53, 6.75, 29.02], [1.45, 5.49, 26.79], [0.53, 6.75, 24.59], [1.46, 5.48, 22.39], [0.55, 6.72, 20.26], [0.53, 2.97, 31.12], [2.39, 4.23, 29.02], [0.52, 2.97, 26.79], [2.38, 4.22, 24.58], [0.52, 2.96, 22.35], [2.36, 4.21, 20.16], [2.39, 0.44, 31.12], [1.46, 1.7, 29.02], [2.38, 0.44, 26.79], [1.45, 1.71, 24.58], [2.38, 0.45, 22.37], [1.45, 1.73, 20.13]], "largest_force_eV_per_A": 0.059}, "notes_on_the_results": {"warnings": ["The MnAl that is made as a ferromagnet has extra Mn (Fang et al., Sci. Rep. 8, 2525), which this crystal lacks."]}, "run_times": ["structure search with the learned potential PET-MAD and D3 (36 atoms): 77 s on 16 vCPUs (AMD EPYC).", "r²SCAN+rVV10 relaxation of a slab in our DFT code, 5 runs (18 to 36 atoms): 30 to 306 s each on 16 vCPUs (AMD EPYC, Intel Xeon).", "r²SCAN+rVV10 single point of a slab in our DFT code, 5 runs (18 to 36 atoms): 21 to 347 s each on 16 vCPUs (Intel Xeon)."]}